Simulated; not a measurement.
{"formula": "BaLaAuSe3", "space_group": "Cmcm", "property": "effective masses", "method": {"name": "r²SCAN+rVV10 without spin–orbit coupling or phonons, as the bare bands' conductivity masses, averaged over each edge's carriers at 300 K", "program": "The DFT code and BoltzTraP2 26.3.1", "known_error": "In our tests against HSE06 with spin–orbit coupling, r²SCAN's mean masses were 8% off for the electrons of 12 semiconductors and 13% off for the holes of nine, which were mostly too light."}, "notes": ["A carrier's mass is the harmonic mean over directions.", "The distance to the next band is the least at one k-point, among the states within 0.1 eV of the edge.", "Spin–orbit coupling on its heavy atoms can change the masses markedly.", "Coordinates of k are in the reciprocal axes of the conventional cell.", "The remaining notes are on the crystal's structure and ground state.", "The gap in r²SCAN+rVV10 is typically 20 to 30% too narrow, by our tests."], "structure": {"cell": {"a": 4.333, "b": 14.15, "c": 11.041}, "sites": [["Ba", "4c", 0, 0.2496, 0.25], ["La", "4a", 0, 0, 0], ["Au", "4c", 0, 0.5336, 0.25], ["Se", "4c", 0, 0.9194, 0.25], ["Se", "8f", 0, 0.3569, 0.5598]], "relaxed_in": "r²SCAN+rVV10", "starting_structure": "a calculated one from the Open Quantum Materials Database"}, "values": {"electron_mass_mₑ": 0.89, "electron_masses_by_direction_mₑ": {"along a": 0.53, "along c": 1.2, "along b": 1.6}, "electron_density_of_states_mass_mₑ": 1.3, "effective_density_of_conduction_states_at_300_K_per_cm3": 3.8e+19, "conduction_bottom_at": "near k = (0, 0.83, 0)", "distance_to_the_next_conduction_band_eV": 0.06, "hole_mass_mₑ": 0.69, "hole_masses_by_direction_mₑ": {"along a": 0.36, "along c": 1.2, "along b": 1.3}, "hole_density_of_states_mass_mₑ": 0.75, "effective_density_of_valence_states_at_300_K_per_cm3": 1.6e+19, "valence_top_at": "Γ", "distance_to_the_next_valence_band_eV": 0.05}, "ground_state": {"method": "r²SCAN+rVV10", "program": "dft", "energy_above_hull_meV_per_atom": 9, "magnetic_order": "none"}, "run_times": {"this_property": ["r²SCAN+rVV10 single point with band energies, 6 runs (12 atoms, 24 k-points): from 8 s (bands at 42 k-points) to 22 s (bands at 320 k-points) on 16 vCPUs (AMD EPYC), summing to 1.8 min.", "BoltzTraP2, band interpolation and Boltzmann transport (12 atoms, 7 bands, 525 irreducible k-points): 11 s on 4 vCPUs (Intel Xeon).", "Together these used 29 vCPU-minutes."]}}